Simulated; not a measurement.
{"formula": "MgO", "space_group": "Fm-3m", "property": "point defect", "of": {"defect": "interstitial Pt"}, "method": {"name": "HSE06 supercell at one k-point, with the atoms relaxed from where r²SCAN left them after a search in PBEsol, and corrected for its size, with r²SCAN's changes of energy in a larger supercell of 160 atoms", "program": "VASP 6.6.1, with our DFT code for the band gap and the permittivities, and pydefect 0.10.1 for the correction", "known_error": "Twelve levels of V to Ni in five semiconductors, none an oxide or halide, lay 0.2 eV too near the valence band on average and up to 0.75; those tests had no larger supercell, no relaxation in the hybrid and no 4d or 5d guest. This method failed a later check on impurities of many sorts, though it would have passed without the cases in Ge. It missed 11 of 52 measured levels, and we allowed at most a fifth. With each missed one put at a band edge, it was off by 17% of the gap on average, and a guess of mid-gap by 24%. That leaves out 54 more, which it hadn't settled or hadn't been run for. Of the 33 in hosts other than Ge it missed 2, and was off by 9%, against that guess's 24%."}, "notes": ["Charges from +5 to 0 were calculated, in a supercell of 78 atoms whose images lie 9.9 Å apart. There, at one mean-value k-point, away from Γ, VASP relaxed ten defect structures with PBEsol, and then, with r²SCAN, the best at each charge that the defect held. A relaxation stops, often at its first step in the second functional, once it is predicted to gain under 4 meV more in the first or 8 meV in the second, and that gain is counted. One that runs out of steps may have up to 50 meV left. The size correction (after Kumagai and Oba) uses a static permittivity of 9.8.", "Each charge's spin was chosen at a k-point that splits degenerate levels, and in PBEsol unless another came close there, so a higher one may be the true one. Only its likeliest places were calculated, so a lower one may have been missed. Only the nearest neighbours are listed, so longer bonds may be left out.", "Spin–orbit coupling is left out, though it is strong in the 5d shell of Pt, so any level or spin that involves that shell is less sure.", "The remaining notes are on the crystal's structure and ground state.", "The gap in r²SCAN is typically 20 to 30% too narrow, by our tests."], "caution": "Some of these results are doubtful; see the notes after them.", "values": {"host_band_gap_eV": 6.54, "stable_charges": [4, 2, 1, 0], "further_charges_may_be_stable": true, "transition_levels": [{"charges": "+4/+2", "above_valence_band_eV": 0.56, "below_conduction_band_eV": 5.98}, {"charges": "+2/+1", "above_valence_band_eV": 2.49, "below_conduction_band_eV": 4.05}, {"charges": "+1/0", "above_valence_band_eV": 2.71, "below_conduction_band_eV": 3.83}], "capture_of_a_carrier": {"charge_before": 1, "captures": "electron", "zero_phonon_line_eV": 3.83, "relaxation_energy_eV": 1.48, "mean_phonon_energy_meV": 65, "huang_rhys_factor": 22.7, "classical_barrier_to_nonradiative_capture_eV": 0.93, "emission_peak_if_radiative_eV": 2.35, "emission_width_at_300_K_eV": 0.79}}, "structure": {"cell": {"a": 4.204}, "sites": [["Mg", "4a", 0, 0, 0], ["O", "4b", 0.5, 0.5, 0.5]], "relaxed_in": "r²SCAN", "starting_structure": "a measured one from the Crystallography Open Database"}, "ground_state": {"method": "r²SCAN", "program": "our DFT code", "energy_above_hull_meV_per_atom": 0, "magnetic_order": "none"}, "notes_on_the_results": {"notes": ["VASP then relaxed the perfect cell and six of the defect's structures in HSE06, on the same lattice. The perfect cell's atoms hardly moved. The valence-band top is the perfect cell's highest level, moved by r²SCAN's step from its k-point to the true top, and the gap of 6.5 eV is HSE06's by our DFT code.", "With r²SCAN, VASP also relaxed the states that are stable or nearly so in a larger supercell, of 160 atoms whose images lie 12.6 Å apart, and corrected them likewise. That changed their energies by −0.90 eV at +4, −0.35 eV at +3, −0.26 eV at +2, −0.19 eV at +1 and −0.15 eV at 0. HSE06 wasn't run in that cell, and its energies at those charges are given the same changes. A still larger cell might move a level by up to as much again, either way.", "As the Fermi level rises through the gap, the defect's charge goes from +4 to +2, then +1, then 0. (+4/+2) lies 0.56 eV above the valence-band top and 5.98 eV below the conduction-band bottom. It takes more than one electron at once (negative U), and there the charge +3 lies 0.32 eV higher. (+2/+1) lies 2.49 eV above the valence-band top and 4.05 eV below the conduction-band bottom. (+1/0) lies 2.71 eV above the valence-band top and 3.83 eV below the conduction-band bottom. No negative state was found to be stable in the gap.", "Counting from the valence-band top, the study from r²SCAN's energies, in the same gap, has (+4/+2) at 0.65 eV; (+2/+1) at 2.45 eV; (+1/0) at 2.79 eV.", "At a charge of +4, it has 6 O at 1.92 to 2.10 Å and 2 Mg at 2.32 Å, and 2 Mg atoms have moved 0.8 Å away from it. At a charge of +2, it has 4 O at 1.93 to 2.11 Å and 2 Mg at 2.23 Å, and 2 Mg atoms have moved 0.8 Å away from it. At a charge of +1, with one unpaired electron and 62% of the atoms' spin on one Pt, it has 3 O at 1.95 to 2.29 Å and 2 Mg at 2.20 to 2.26 Å, and one Mg atom has moved 0.9 Å away from it. At a charge of 0, it has 2 O at 1.95 Å and 2 Mg at 2.20 Å, and 2 Mg atoms have moved 0.7 Å away from it.", "The defect's own relaxation in HSE06 gained 0.08 eV at +5, 0.03 eV at +4, 0.04 eV at +3, 0.03 eV at +2, 0.02 eV at +1 and 0.01 eV at 0.", "At a charge of +1 the defect can capture an electron from the conduction-band bottom, which frees 3.83 eV. The atoms then move, by 3.1 amu^½ Å in mass-weighted distance, and give 1.48 eV to phonons, so the emission peaks at 2.35 eV. Of that relaxation, 0.50 eV is the correction for the cell's size, mostly for the ions' polarisation beyond it. The motion and its forces are only those within the cell. By the forces that set off that motion, the phonons' mean energy is 65 meV, and so the Huang–Rhys factor is 23. That makes the band 0.73 eV wide at half its height in the cold, and 0.79 eV at 300 K. The two states' parabolas cross 0.93 eV up, which is the classical barrier to capture without light. Any error in HSE06's gap passes into these energies. Stiff modes rule the phonons' mean energy, so the Huang–Rhys factor is a lower bound. This isn't the light of a transition within Pt's own d or f shells, which wasn't calculated. In our one test, HSE06 put the emission of C in GaN 0.6 eV too low.", "Where Pt has a partly filled d or f shell, its levels are less sure, since its starting structures and spins come from semilocal functionals, and a hybrid too can misplace such a shell. No run was made at a negative charge, since the search stops where PBEsol shows no level of the defect's own for more electrons, so such a state isn't ruled out.", "The charge +1 is stable by only 0.11 eV, which is within this method's error, so it may not be stable at all. HSE06 often makes so wide a gap too narrow, by a few tenths of an eV or, in the widest, by over 2 eV, so levels may lie further from one edge or both than is given, and one just inside the true gap may be missed.", "The functionals r²SCAN, HSE06 and DD-RSH-CAM agree that this defect can turn positive (a donor level), and that it is stable at a charge of +4, +2, +1 and 0. A level counts here however deep it is, and needn't dope the crystal. Further charges may be stable in each. Of the levels that can be compared, (+4/+2) differs most: r²SCAN, HSE06 and DD-RSH-CAM put it 10%, 9% and 22% of the way up their gaps, and differ by 13% of the gap. These results aren't independent: each hybrid starts from r²SCAN's structures and spins and tries no other charge, and r²SCAN takes HSE06's band edges.", "Across a series of dopants between the atoms in this crystal, r²SCAN, HSE06 and DD-RSH-CAM mostly agree on the trend of the levels that all three give as values. Among 10 dopants, 93 pairs of those levels have the same charges and lie at least 5% of the gap apart in some functional, and all three put 79 of these pairs in the same order. That leaves out any level that one of them doesn't settle, on which they may agree less. On whether a dopant can turn positive, negative, both or neither anywhere in the gap, they agree for 8 of the 9 whose stable charges all three give.", "The remaining notes are on the crystal's structure and ground state.", "Learned potentials relaxed some other structures of this formula and put them higher, and DFT didn't calculate them, so one may still be lower."]}, "run_times": {"this_property": ["Our DFT code, r²SCAN single point (2 atoms, 8×8×8 k-mesh): 4 s on 4 vCPUs (Intel Xeon).", "Our DFT code, HSE06 single point (2 atoms, 7×7×7 k-mesh): 2 s on 16 vCPUs (Intel Xeon).", "Our DFT code, r²SCAN single point with band energies (2 atoms, 10×10×10 k-mesh, bands at 4 k-points): 6 s on 4 vCPUs (Intel Xeon).", "Our DFT code, r²SCAN DFPT Γ-point phonons, permittivity and Born charges with their ground state (2 atoms, 8×8×8 k-mesh, further k-points of its own for the field's response): 7 s on 4 vCPUs (Intel Xeon).", "pydefect, finite-size charge corrections, 24 runs: 1 to 3 s each on 4 vCPUs, summing to 59 s.", "Its runs, timed or not, include those on the perfect crystal, and the semilocal search for the defect's structures."]}}